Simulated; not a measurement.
{"formula": "NiAlGe", "space_group": "P4/nmm", "property": "relaxed structure and formation energy", "method": {"name": "r²SCAN", "program": "dft", "known_error": "On alloys and other crystals with few anions or none in our tests, it missed measured formation enthalpies by 0.05 eV per atom and volumes by 1.5% on average. Its competing phases and elements may have used any of our builds. Put on one zero, their energies agreed within 0.13 meV per atom in nine of ten, but about one magnetic run in fifty ended in another state."}, "notes": ["A learned potential took the relaxation's first steps, and DFT finished it. No distortion of lower symmetry was looked for, except any that an order of spins or orbitals brings, so the crystal may be unstable against one.", "The hull is built from a list of measured and predicted phases of these elements, in the same method. Most of those were relaxed by a learned potential and then loosely by DFT, which in a few left the potential's cell as it was.", "In our tests the cohesive energies of 22 transition metals missed by 0.4 eV per atom on average, and a compound carries its elements' errors in proportion.", "The states at the Fermi level are averaged over about 0.1 eV.", "The formation energy is relative to ferromagnetic fcc Ni, fcc Al and diamond Ge."], "structure": {"origin_choice": 2, "cell": {"a": 3.947, "c": 5.498}, "sites": [["Ni", "2a", 0.75, 0.25, 0], ["Al", "2c", 0.25, 0.25, 0.2738], ["Ge", "2c", 0.25, 0.25, 0.7311]], "relaxed_in": "r²SCAN", "before_relaxation": {"source": "a calculated one from the Alexandria database", "space_group": "P4/nmm", "origin_choice": 2, "cell": {"a": 3.98, "c": 5.556}, "sites": [["Ni", "2a", 0.75, 0.25, 0], ["Al", "2c", 0.25, 0.25, 0.2737], ["Ge", "2c", 0.25, 0.25, 0.7287]]}}, "values": {"formation_energy_eV_per_atom": -0.337, "energy_above_hull_meV_per_atom": 113, "cohesive_energy_eV_per_atom": 4.38, "band_gap_eV": 0.0, "states_at_fermi_level_per_eV_per_atom": 0.33, "unenhanced_sommerfeld_coefficient_mJ_per_K2_per_mol_of_atoms": 0.77, "density_g_per_cm3": 6.14, "volume_Å3_per_atom": 14.28, "magnetic_order": "none", "dimensions_of_bonding": 3, "is_polar": false, "nearest_neighbours_Å": {"Ni–Ge": 2.47, "Ni–Al": 2.48}, "neighbours": {"Ni": "4 Ge at 2.47 Å, 4 Al at 2.48 Å and 4 Ni at 2.79 Å [distorted cuboctahedron]", "Al": "4 Ni at 2.48 Å and 5 Ge (1 at 2.51 and 4 at 2.79 Å)", "Ge": "4 Ni at 2.47 Å and 5 Al (1 at 2.51 and 4 at 2.79 Å)"}, "shortest_distances_of_other_pairs_Å": {"Al–Al": 3.74, "Ge–Ge": 3.77}, "lowest_mixture_of_other_formulas": [{"formula": "NiAl", "space_group": "Pm-3m", "share_of_atoms": 0.667, "formation_energy_eV_per_atom": -0.676, "structure_is_from": "the Materials Project"}, {"formula": "Ge", "share_of_atoms": 0.333}], "energy_above_that_mixture_meV_per_atom": 113}, "notes_on_the_results": {"notes": ["Another structure of this formula, one from the Materials Project in space group F-43m, lies 84 meV per atom below the crystal. That structure has a formation energy of −0.421 eV per atom and 14.5 Å³ per atom, and is listed with 3 atoms in its primitive cell. On its own mesh of k-points, that structure's gap is zero in r²SCAN.", "The relaxed crystal is itself among the listed phases, one built by analogy with a form of MnAlGe.", "No lower state came from starting with parallel spins."]}, "run_times": {"relaxation_and_ground_state": ["The learned potential PET-OMat, first guess at the structure, which DFT may not use (6 atoms): 10 s on 4 vCPUs (AMD EPYC).", "r²SCAN single point, 5 runs (6 atoms): from 6 s (96 k-points, spin-polarised) to 10 s (392 k-points, spin-polarised, light settings) on 4 vCPUs (Intel Xeon), summing to 41 s.", "r²SCAN relaxation (6 atoms, 490 k-points, 5 steps): 13 s on 4 vCPUs (Intel Xeon).", "r²SCAN single point with band energies (6 atoms, 490 k-points, bands at 224 k-points): 12 s on 4 vCPUs (Intel Xeon).", "Together these used 5.1 vCPU-minutes."]}}